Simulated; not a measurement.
{"formula": "GaAlSb2", "space_group": "I-42d", "property": "point defect", "of": {"defect": "Al on Ga's site"}, "method": {"name": "HSE06 supercell at one k-point, with the atoms held where r²SCAN+rVV10 left them after a search in PBEsol, and corrected for its size", "program": "VASP 6.6.1, with our DFT code for the band gap and the permittivities, and pydefect 0.10.1 for the correction", "known_error": "This sort of defect wasn't checked systematically, but donors' levels deeper than 0.1 eV were 0.3 eV from measured ones on average, and anion vacancies' 0.5 eV."}, "notes": ["Charges from +2 to −2 were calculated, in a supercell of 48 atoms whose images lie 11.5 Å apart. There, at one mean-value k-point, away from Γ, VASP relaxed 13 defect structures with PBEsol, and then, with r²SCAN+rVV10, the best at each charge that the defect held. A relaxation stops, often at its first step in the second functional, once it is predicted to gain under 4 meV more in the first or 8 meV in the second, and that gain is counted. One that runs out of steps may have up to 50 meV left. The size correction (after Kumagai and Oba) uses a static permittivity of 13.4 to 13.5 by axis.", "An electron that might trap itself beside it wasn't sought. Only the nearest neighbours are listed, so longer bonds may be left out.", "The remaining notes are on the crystal's structure and ground state.", "Without spin–orbit coupling, a narrow gap in r²SCAN+rVV10 of a compound of Sb, Te, Hg or Tl can be too wide as well as too narrow.", "With spin–orbit coupling a gap in r²SCAN+rVV10 is usually too narrow, so it needn't be nearer the real one than the gap without."], "structure": {"cell": {"a": 6.141, "c": 12.228}, "sites": [["Ga", "4a", 0, 0, 0], ["Al", "4b", 0, 0, 0.5], ["Sb", "8d", 0.2476, 0.25, 0.125]], "relaxed_in": "r²SCAN+rVV10", "starting_structure": "a calculated one from the Alexandria database"}, "values": {"host_band_gap_eV": 1.42, "stable_charges": [0], "transition_levels": []}, "ground_state": {"method": "r²SCAN+rVV10", "program": "our DFT code", "energy_above_hull_meV_per_atom": 3, "magnetic_order": "none"}, "notes_on_the_results": {"notes": ["VASP then ran HSE06 on one of the defect's structures and on the perfect cell, with the atoms held. Those are the states that were stable in r²SCAN or might become so, and the hybrid hasn't tested any other charge. The valence-band top is the perfect cell's highest level, moved by r²SCAN's step from its k-point to the true top, and the gap of 1.4 eV is HSE06's by our DFT code. These values leave out spin–orbit coupling, which narrows the ground state's gap by 0.21 eV.", "The defect is neutral at every Fermi level, with no level found in the gap. No positive state was found to be stable in the gap. No negative state was found to be stable in the gap.", "Counting from the valence-band top, the study from r²SCAN+rVV10's energies, in the same gap, has no level in the gap.", "At a charge of 0, it has 4 Sb at 2.66 Å, where Ga had 4 Sb at 2.65 Å."]}, "run_times": {"this_property": ["Our DFT code, r²SCAN single point, 2 runs (8 atoms): 7 s (36 k-points) and 7 s (200 k-points) on 4 vCPUs (AMD EPYC).", "Our DFT code, r²SCAN single point with band energies, 3 runs (8 atoms): from 7 s (75 k-points, bands at 4 k-points) to 10 s (36 k-points, bands at 49 k-points) on 4 vCPUs (AMD EPYC), summing to 25 s.", "Our DFT code, HSE06 single point with band energies (8 atoms, 75 k-points, bands at 5 k-points): 89 s on 16 vCPUs (AMD EPYC).", "Our DFT code, r²SCAN DFPT Γ-point phonons, permittivity and Born charges with their ground state (8 atoms, 5×5×5 k-mesh, 9×9×9 k-mesh for the density and further k-points of its own for the field's response): 80 s on 16 vCPUs (AMD EPYC).", "pydefect, finite-size charge corrections, 12 runs: 2 to 3 s each on 4 vCPUs, summing to 26 s.", "Its runs, timed or not, include those on the perfect crystal, and the semilocal search for the defect's structures."]}}